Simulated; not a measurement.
{"formula": "Zr6AlSn", "space_group": "P-6m2", "property": "orbital make-up of the electronic states", "method": {"name": "r²SCAN, with Löwdin's projections of the states", "program": "our DFT code", "known_error": "In our tests on 61 crystals, our DFT code and VASP agreed within 0.05 eV on a centre and 1 point on a share nine times in ten, but another choice of orbitals often changes a share by 10 to 60% of itself, and typically moves a centre by 0.1 eV, or by 0.3 for an early metal's d and 0.7 for a metal's p."}, "notes": ["Our DFT code projects the states on free atoms' orbitals, made orthogonal by Löwdin's method, and our own script averages over energy, so counts and shares are approximate.", "A shell's centre is the mean energy of the middle 80% of its filled states, over all its element's atoms, and its marks are the means around their 10% and 90% points. Its count includes its share of the bonds, so a formally empty shell has one too.", "Energies are from the Fermi level, and states are counted down to −17 eV. A shell may have gaps between its marks, so its centre is a mean and needn't be a level. Weight in a distant band can pull a mark far out, and the centre too.", "Densities of states are of both spins, and are converged to about 5%, except beside narrow peaks and in dips. Those at the Fermi level are averaged over about 0.1 eV, so beside a steep edge they take in its tail.", "The rest of the states lies in shells that aren't named, such as most elements' outer s, or in no orbital, as between the atoms. Most metals' empty p shells aren't projected on, so their neighbours' counts and shares take in part of that weight.", "These states are calculated without spin–orbit coupling, which would split Sn 5p."], "structure": {"cell": {"a": 6.259, "c": 5.124}, "sites": [["Zr", "3j", 0.4972, 0.5028, 0], ["Zr", "3k", 0.8373, 0.1627, 0.5], ["Al", "1a", 0, 0, 0], ["Sn", "1d", "1/3", "2/3", 0.5]], "relaxed_in": "r²SCAN", "starting_structure": "a calculated one from the Alexandria database"}, "values": {"filled_shells": {"Zr 4d": {"electrons_per_atom": 3.1, "centre_eV": -1.58, "lower_mark_eV": -3.7, "upper_mark_eV": -0.4}, "Al 3p": {"electrons_per_atom": 2.4, "centre_eV": -2.31, "lower_mark_eV": -4.0, "upper_mark_eV": -0.8}, "Sn 5s": {"electrons_per_atom": 1.3, "centre_eV": -8.31, "lower_mark_eV": -8.7, "upper_mark_eV": -6.1}, "Sn 5p": {"electrons_per_atom": 3.0, "centre_eV": -3.12, "lower_mark_eV": -4.3, "upper_mark_eV": -1.4}}, "states_at_the_fermi_level_per_eV_per_atom": 0.59, "mean_states_per_eV_per_atom_in_ranges_from_the_fermi_level": {"−1.5 to 0 eV": 0.91, "−0.3 to 0 eV": 0.36, "0 to 0.3 eV": 0.87, "0 to 1.5 eV": 0.97}, "shares_at_the_fermi_level_percent": {"Zr 4d": 80, "Al 3p": 6, "Sn 5p": 5, "Sn 5s": 1, "the rest": 9}, "states_at_the_fermi_level_per_eV_per_atom_of_its_element": {"Zr 4d": 0.63, "Al 3p": 0.29, "Sn 5s": 0.031, "Sn 5p": 0.25}}, "ground_state": {"method": "r²SCAN", "program": "our DFT code", "energy_above_hull_meV_per_atom": 34, "magnetic_order": "none"}, "notes_on_the_results": {"notes": ["Within 1.5 eV of the Fermi level the density of states, per eV and atom and averaged over about 0.1 eV, is highest (1.49) at −0.75 eV. It stays above half of that from −1.23 to −0.33 eV. Within 1.5 eV of the Fermi level it is lowest (0.34) at −0.15 eV.", "The remaining notes are on the crystal's structure and ground state.", "Another structure of this formula, one built by analogy with a form of Zr₆InAl, in space group P4/mmm, lies 9 meV per atom below the crystal."]}, "run_times": {"this_property": ["Our DFT code, r²SCAN single point with density of states (8 atoms, 7×7×7 k-mesh, 1,872-point k-mesh for the density of states): 49 s on 4 vCPUs (AMD EPYC)."]}}